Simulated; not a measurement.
{"formula": "Hf3NiPd3As4", "space_group": "Pm", "property": "Bader charges", "method": {"name": "r²SCAN, with Bader's analysis of the density", "program": "our DFT code", "known_error": "In our tests on over 100 crystals, our DFT code's and VASP's mean charges of an element differed by 0.01 e in the median, and by about 0.3 e at most, in perchlorates, where our DFT code's match a calculation with all the electrons."}, "notes": ["Sites are numbered by element in the order of the structure's list, and are given only where an element's atoms differ by 0.05 e or more.", "A Bader charge is not an oxidation state: in a salt it's usually smaller, and in an alloy it also counts how the atoms share the space.", "Our own script averages the atoms' charges, and gives any maximum of the density on a bond between two like atoms of a non-metal or metalloid to those atoms.", "Electrons between the atoms, as in an electride, count as an atom's unless the density has a maximum there.", "The values leave out spin–orbit coupling."], "structure": {"cell": {"a": 6.537, "b": 3.849, "c": 7.638, "beta": 91.77}, "sites": [["Hf", "1a", 0, 0, 0], ["Hf", "1a", 0.4948, 0, 0.1245], ["Hf", "1b", 0.5696, 0.5, 0.4991], ["Ni", "1b", 0.191, 0.5, 0.2506], ["Pd", "1a", 0.3985, 0, 0.7418], ["Pd", "1a", 0.8928, 0, 0.3787], ["Pd", "1b", 0.6717, 0.5, 0.8719], ["As", "1a", 0.282, 0, 0.4231], ["As", "1a", 0.8139, 0, 0.6904], ["As", "1b", 0.2697, 0.5, 0.9407], ["As", "1b", 0.7927, 0.5, 0.1882]], "relaxed_in": "r²SCAN", "starting_structure": "a calculated one from the Open Quantum Materials Database"}, "values": {"mean_charges_e": {"Hf": 1.72, "Ni": -0.18, "Pd": -0.46, "As": -0.9}, "charges_of_unlike_sites_e": {"Hf1": 1.7, "Hf2": 1.68, "Hf3": 1.78, "Pd1": -0.39, "Pd2": -0.43, "Pd3": -0.54, "As1": -0.91, "As2": -0.61, "As3": -1.02, "As4": -1.07}, "mean_basin_volumes_Å3": {"Hf": 13.7, "Ni": 13.4, "Pd": 18.2, "As": 20.8}}, "ground_state": {"method": "r²SCAN", "program": "our DFT code", "energy_above_hull_meV_per_atom": 15, "magnetic_order": "none"}, "run_times": {"this_property": ["Our DFT code, r²SCAN single point with Bader charges (11 atoms, 480 k-points): 56 s on 16 vCPUs (Intel Xeon)."]}}